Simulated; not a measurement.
{"series": "Monolayers of α-In₂Se₃'s type, with Se–X–S–X–Se from the bottom", "what_changes": "the element X", "about": "These values are gathered from the members' own records, and the series may have further members that aren't given here. A pair of members is compared in the methods that have both. The methods disagree on it if two put it in opposite orders, each by more than any stated margin, and it's otherwise too close to tell if one is within that margin. Signs are counted likewise. A percentage is null where the mean size is within the margin. Agreement between methods doesn't show that they're right.", "quantities": [{"quantity": "the size of the polarisation, in pC/m", "methods_and_checks": ["Plane-wave PAW DFT in VASP, for free-standing layers with static nuclei, each in its method's own structure. Any values in HSE06 or the RPA are instead single points on the r²SCAN+rVV10 structures. Each layer's type of structure is assumed, and it may never have been made in that form. The cell is hexagonal, with 5 atoms. In the polar form the planes are stacked as AbBcA from the bottom, so that the lower metal is fourfold and the upper one sixfold, and reversal swaps those. The polar shift is the middle anion's height over the metals' mean. A metal counts as sixfold if its second distance to that anion is under 1.38 times its first, unless both metals' are over 1.3 times and they have slid over 0.3 of the lattice constant from the stacking AbCaB. The barrier is the top of the path over the polar form, with that form's lattice held. Polarisations, energies and gaps weren't checked against measurements. r²SCAN+rVV10's polar displacements are 21% off those measured in bulk crystals."], "members": [{"member": "Al₂SSe₂ (Se–Al–S–Al–Se from the bottom)", "r²SCAN+rVV10": 18.43, "r²SCAN": 18.27, "PBEsol": 17.17, "LDA": 17.44, "HSE06": 18.58}, {"member": "Ga₂SSe₂ (Se–Ga–S–Ga–Se from the bottom)", "note": "In r²SCAN another form lies lower. In r²SCAN its path has a deeper well, and so a climb that is greater than the barrier.", "r²SCAN+rVV10": 12.34, "r²SCAN": 12.07, "PBEsol": 11.48, "LDA": 11.85, "HSE06": 12.77}, {"member": "In₂SSe₂ (Se–In–S–In–Se from the bottom)", "note": "In LDA its energies are single points with 18×18 k-points, which is finer than in most cases.", "r²SCAN+rVV10": 13.33, "r²SCAN": 13.1, "PBEsol": 12.2, "LDA": 12.53, "HSE06": 13.69}], "agreement": {"margin": 0.1, "all methods": {"on_each_member's_sign": {"agree": 3, "disagree": 0}, "on_each_pair's_order": {"agree": 3, "disagree": 0}}, "r²SCAN against r²SCAN+rVV10": {"on_each_member's_sign": {"agree": 3, "disagree": 0}, "on_each_pair's_order": {"agree": 3, "disagree": 0}, "mean_difference": -0.22, "mean_absolute_difference_as_percent_of_the_mean_size": 1.5, "mean_absolute_difference_in_changes_between_members_as_percent_of_their_mean_size": 1.8}, "PBEsol against r²SCAN+rVV10": {"on_each_member's_sign": {"agree": 3, "disagree": 0}, "on_each_pair's_order": {"agree": 3, "disagree": 0}, "mean_difference": -1.08, "mean_absolute_difference_as_percent_of_the_mean_size": 7.4, "mean_absolute_difference_in_changes_between_members_as_percent_of_their_mean_size": 6.6}, "LDA against r²SCAN+rVV10": {"on_each_member's_sign": {"agree": 3, "disagree": 0}, "on_each_pair's_order": {"agree": 3, "disagree": 0}, "mean_difference": -0.76, "mean_absolute_difference_as_percent_of_the_mean_size": 5.2, "mean_absolute_difference_in_changes_between_members_as_percent_of_their_mean_size": 8.2}, "HSE06 against r²SCAN+rVV10": {"on_each_member's_sign": {"agree": 3, "disagree": 0}, "on_each_pair's_order": {"agree": 3, "disagree": 0}, "mean_difference": 0.313, "mean_absolute_difference_as_percent_of_the_mean_size": 2.1, "mean_absolute_difference_in_changes_between_members_as_percent_of_their_mean_size": 4.6}}}, {"quantity": "the barrier to uniform reversal with the lattice held, in meV per cell", "methods_and_checks": ["Plane-wave PAW DFT in VASP, for free-standing layers with static nuclei, each in its method's own structure. Any values in HSE06 or the RPA are instead single points on the r²SCAN+rVV10 structures. Each layer's type of structure is assumed, and it may never have been made in that form. The cell is hexagonal, with 5 atoms. In the polar form the planes are stacked as AbBcA from the bottom, so that the lower metal is fourfold and the upper one sixfold, and reversal swaps those. The polar shift is the middle anion's height over the metals' mean. A metal counts as sixfold if its second distance to that anion is under 1.38 times its first, unless both metals' are over 1.3 times and they have slid over 0.3 of the lattice constant from the stacking AbCaB. The barrier is the top of the path over the polar form, with that form's lattice held. Polarisations, energies and gaps weren't checked against measurements. r²SCAN+rVV10's polar displacements are 21% off those measured in bulk crystals."], "members": [{"member": "Al₂SSe₂ (Se–Al–S–Al–Se from the bottom)", "r²SCAN+rVV10": 217.88, "r²SCAN": 204.21, "PBEsol": 130.19, "LDA": 122.72, "HSE06": 213.02}, {"member": "Ga₂SSe₂ (Se–Ga–S–Ga–Se from the bottom)", "note": "In r²SCAN another form lies lower. In r²SCAN its path has a deeper well, and so a climb that is greater than the barrier.", "r²SCAN+rVV10": 20.96, "r²SCAN": 8.78, "PBEsol": 71.47, "LDA": 88.5, "HSE06": 6.2}, {"member": "In₂SSe₂ (Se–In–S–In–Se from the bottom)", "note": "In LDA its energies are single points with 18×18 k-points, which is finer than in most cases.", "r²SCAN+rVV10": 57.05, "r²SCAN": 96.8, "PBEsol": 60.3, "LDA": 54.27, "HSE06": 119.51}], "agreement": {"margin": 0.5, "all methods": {"on_each_member's_sign": {"agree": 3, "disagree": 0}, "on_each_pair's_order": {"agree": 2, "disagree": 1}}, "r²SCAN against r²SCAN+rVV10": {"on_each_member's_sign": {"agree": 3, "disagree": 0}, "on_each_pair's_order": {"agree": 3, "disagree": 0}, "mean_difference": 4.63, "mean_absolute_difference_as_percent_of_the_mean_size": 22.2, "mean_absolute_difference_in_changes_between_members_as_percent_of_their_mean_size": 27.1}, "PBEsol against r²SCAN+rVV10": {"on_each_member's_sign": {"agree": 3, "disagree": 0}, "on_each_pair's_order": {"agree": 2, "disagree": 1}, "mean_difference": -11.3, "mean_absolute_difference_as_percent_of_the_mean_size": 47.8, "mean_absolute_difference_in_changes_between_members_as_percent_of_their_mean_size": 70.2}, "LDA against r²SCAN+rVV10": {"on_each_member's_sign": {"agree": 3, "disagree": 0}, "on_each_pair's_order": {"agree": 2, "disagree": 1}, "mean_difference": -10.1, "mean_absolute_difference_as_percent_of_the_mean_size": 55.9, "mean_absolute_difference_in_changes_between_members_as_percent_of_their_mean_size": 82.6}, "HSE06 against r²SCAN+rVV10": {"on_each_member's_sign": {"agree": 3, "disagree": 0}, "on_each_pair's_order": {"agree": 3, "disagree": 0}, "mean_difference": 14.3, "mean_absolute_difference_as_percent_of_the_mean_size": 27.7, "mean_absolute_difference_in_changes_between_members_as_percent_of_their_mean_size": 39.2}}}, {"quantity": "the energy with sixfold metals and the middle anion centred (AbCaB) over the polar form's, on that form's lattice, in meV per cell", "methods_and_checks": ["Plane-wave PAW DFT in VASP, for free-standing layers with static nuclei, each in its method's own structure. Any values in HSE06 or the RPA are instead single points on the r²SCAN+rVV10 structures. Each layer's type of structure is assumed, and it may never have been made in that form. The cell is hexagonal, with 5 atoms. In the polar form the planes are stacked as AbBcA from the bottom, so that the lower metal is fourfold and the upper one sixfold, and reversal swaps those. The polar shift is the middle anion's height over the metals' mean. A metal counts as sixfold if its second distance to that anion is under 1.38 times its first, unless both metals' are over 1.3 times and they have slid over 0.3 of the lattice constant from the stacking AbCaB. The barrier is the top of the path over the polar form, with that form's lattice held. Polarisations, energies and gaps weren't checked against measurements. r²SCAN+rVV10's polar displacements are 21% off those measured in bulk crystals."], "members": [{"member": "Al₂SSe₂ (Se–Al–S–Al–Se from the bottom)", "r²SCAN+rVV10": 458.91, "r²SCAN": 506.37, "PBEsol": 283.53, "LDA": 272.79, "HSE06": 467.1}, {"member": "Ga₂SSe₂ (Se–Ga–S–Ga–Se from the bottom)", "note": "In r²SCAN another form lies lower. In r²SCAN its path has a deeper well, and so a climb that is greater than the barrier.", "r²SCAN+rVV10": 609.25, "r²SCAN": 667.04, "PBEsol": 505.4, "LDA": 486.14, "HSE06": 668.74}, {"member": "In₂SSe₂ (Se–In–S–In–Se from the bottom)", "note": "In LDA its energies are single points with 18×18 k-points, which is finer than in most cases.", "r²SCAN+rVV10": 167.1, "r²SCAN": 234.17, "PBEsol": 164.58, "LDA": 133.27, "HSE06": 289.21}], "agreement": {"margin": 0.5, "all methods": {"on_each_member's_sign": {"agree": 3, "disagree": 0}, "on_each_pair's_order": {"agree": 3, "disagree": 0}}, "r²SCAN against r²SCAN+rVV10": {"on_each_member's_sign": {"agree": 3, "disagree": 0}, "on_each_pair's_order": {"agree": 3, "disagree": 0}, "mean_difference": 57.4, "mean_absolute_difference_as_percent_of_the_mean_size": 14.0, "mean_absolute_difference_in_changes_between_members_as_percent_of_their_mean_size": 4.4}, "PBEsol against r²SCAN+rVV10": {"on_each_member's_sign": {"agree": 3, "disagree": 0}, "on_each_pair's_order": {"agree": 3, "disagree": 0}, "mean_difference": -93.9, "mean_absolute_difference_as_percent_of_the_mean_size": 22.8, "mean_absolute_difference_in_changes_between_members_as_percent_of_their_mean_size": 39.1}, "LDA against r²SCAN+rVV10": {"on_each_member's_sign": {"agree": 3, "disagree": 0}, "on_each_pair's_order": {"agree": 3, "disagree": 0}, "mean_difference": -114.0, "mean_absolute_difference_as_percent_of_the_mean_size": 27.8, "mean_absolute_difference_in_changes_between_members_as_percent_of_their_mean_size": 34.4}, "HSE06 against r²SCAN+rVV10": {"on_each_member's_sign": {"agree": 3, "disagree": 0}, "on_each_pair's_order": {"agree": 3, "disagree": 0}, "mean_difference": 63.3, "mean_absolute_difference_as_percent_of_the_mean_size": 15.4, "mean_absolute_difference_in_changes_between_members_as_percent_of_their_mean_size": 25.8}}}, {"quantity": "the polar shift, in Å", "methods_and_checks": ["Plane-wave PAW DFT in VASP, for free-standing layers with static nuclei, each in its method's own structure. Any values in HSE06 or the RPA are instead single points on the r²SCAN+rVV10 structures. Each layer's type of structure is assumed, and it may never have been made in that form. The cell is hexagonal, with 5 atoms. In the polar form the planes are stacked as AbBcA from the bottom, so that the lower metal is fourfold and the upper one sixfold, and reversal swaps those. The polar shift is the middle anion's height over the metals' mean. A metal counts as sixfold if its second distance to that anion is under 1.38 times its first, unless both metals' are over 1.3 times and they have slid over 0.3 of the lattice constant from the stacking AbCaB. The barrier is the top of the path over the polar form, with that form's lattice held. Polarisations, energies and gaps weren't checked against measurements. r²SCAN+rVV10's polar displacements are 21% off those measured in bulk crystals."], "members": [{"member": "Al₂SSe₂ (Se–Al–S–Al–Se from the bottom)", "r²SCAN+rVV10": 0.341, "r²SCAN": 0.341, "PBEsol": 0.361, "LDA": 0.361}, {"member": "Ga₂SSe₂ (Se–Ga–S–Ga–Se from the bottom)", "note": "In r²SCAN another form lies lower. In r²SCAN its path has a deeper well, and so a climb that is greater than the barrier.", "r²SCAN+rVV10": 0.342, "r²SCAN": 0.342, "PBEsol": 0.357, "LDA": 0.357}, {"member": "In₂SSe₂ (Se–In–S–In–Se from the bottom)", "note": "In LDA its energies are single points with 18×18 k-points, which is finer than in most cases.", "r²SCAN+rVV10": 0.399, "r²SCAN": 0.399, "PBEsol": 0.415, "LDA": 0.415}], "agreement": {"margin": 0.01, "all methods": {"on_each_member's_sign": {"agree": 3, "disagree": 0}, "on_each_pair's_order": {"agree": 2, "disagree": 0, "too_close_to_tell": 1}}, "r²SCAN against r²SCAN+rVV10": {"on_each_member's_sign": {"agree": 3, "disagree": 0}, "on_each_pair's_order": {"agree": 2, "disagree": 0, "too_close_to_tell": 1}, "mean_difference": 0.0, "mean_absolute_difference_as_percent_of_the_mean_size": 0.0, "mean_absolute_difference_in_changes_between_members_as_percent_of_their_mean_size": 0.0}, "PBEsol against r²SCAN+rVV10": {"on_each_member's_sign": {"agree": 3, "disagree": 0}, "on_each_pair's_order": {"agree": 2, "disagree": 0, "too_close_to_tell": 1}, "mean_difference": 0.017, "mean_absolute_difference_as_percent_of_the_mean_size": 4.7, "mean_absolute_difference_in_changes_between_members_as_percent_of_their_mean_size": 8.6}, "LDA against r²SCAN+rVV10": {"on_each_member's_sign": {"agree": 3, "disagree": 0}, "on_each_pair's_order": {"agree": 2, "disagree": 0, "too_close_to_tell": 1}, "mean_difference": 0.017, "mean_absolute_difference_as_percent_of_the_mean_size": 4.7, "mean_absolute_difference_in_changes_between_members_as_percent_of_their_mean_size": 8.6}}}, {"quantity": "the gap, in eV", "methods_and_checks": ["Plane-wave PAW DFT in VASP, for free-standing layers with static nuclei, each in its method's own structure. Any values in HSE06 or the RPA are instead single points on the r²SCAN+rVV10 structures. Each layer's type of structure is assumed, and it may never have been made in that form. The cell is hexagonal, with 5 atoms. In the polar form the planes are stacked as AbBcA from the bottom, so that the lower metal is fourfold and the upper one sixfold, and reversal swaps those. The polar shift is the middle anion's height over the metals' mean. A metal counts as sixfold if its second distance to that anion is under 1.38 times its first, unless both metals' are over 1.3 times and they have slid over 0.3 of the lattice constant from the stacking AbCaB. The barrier is the top of the path over the polar form, with that form's lattice held. Polarisations, energies and gaps weren't checked against measurements. r²SCAN+rVV10's polar displacements are 21% off those measured in bulk crystals."], "members": [{"member": "Al₂SSe₂ (Se–Al–S–Al–Se from the bottom)", "r²SCAN+rVV10": 2.048, "r²SCAN": 2.113, "PBEsol": 1.547, "PBEsol with spin–orbit coupling": 1.42, "LDA": 1.492, "HSE06": 2.431}, {"member": "Ga₂SSe₂ (Se–Ga–S–Ga–Se from the bottom)", "note": "In r²SCAN another form lies lower. In r²SCAN its path has a deeper well, and so a climb that is greater than the barrier.", "r²SCAN+rVV10": 1.772, "r²SCAN": 1.824, "PBEsol": 1.388, "PBEsol with spin–orbit coupling": 1.249, "LDA": 1.313, "HSE06": 2.244}, {"member": "In₂SSe₂ (Se–In–S–In–Se from the bottom)", "note": "In LDA its energies are single points with 18×18 k-points, which is finer than in most cases.", "r²SCAN+rVV10": 1.282, "r²SCAN": 1.304, "PBEsol": 0.878, "PBEsol with spin–orbit coupling": 0.75, "LDA": 0.821, "HSE06": 1.643}], "agreement": {"margin": 0.02, "all methods": {"on_each_member's_sign": {"agree": 3, "disagree": 0}, "on_each_pair's_order": {"agree": 3, "disagree": 0}}, "r²SCAN against r²SCAN+rVV10": {"on_each_member's_sign": {"agree": 3, "disagree": 0}, "on_each_pair's_order": {"agree": 3, "disagree": 0}, "mean_difference": 0.0463, "mean_absolute_difference_as_percent_of_the_mean_size": 2.7, "mean_absolute_difference_in_changes_between_members_as_percent_of_their_mean_size": 5.6}, "PBEsol against r²SCAN+rVV10": {"on_each_member's_sign": {"agree": 3, "disagree": 0}, "on_each_pair's_order": {"agree": 3, "disagree": 0}, "mean_difference": -0.43, "mean_absolute_difference_as_percent_of_the_mean_size": 25.3, "mean_absolute_difference_in_changes_between_members_as_percent_of_their_mean_size": 15.3}, "PBEsol with spin–orbit coupling against r²SCAN+rVV10": {"on_each_member's_sign": {"agree": 3, "disagree": 0}, "on_each_pair's_order": {"agree": 3, "disagree": 0}, "mean_difference": -0.561, "mean_absolute_difference_as_percent_of_the_mean_size": 33.0, "mean_absolute_difference_in_changes_between_members_as_percent_of_their_mean_size": 13.7}, "LDA against r²SCAN+rVV10": {"on_each_member's_sign": {"agree": 3, "disagree": 0}, "on_each_pair's_order": {"agree": 3, "disagree": 0}, "mean_difference": -0.492, "mean_absolute_difference_as_percent_of_the_mean_size": 28.9, "mean_absolute_difference_in_changes_between_members_as_percent_of_their_mean_size": 12.7}, "HSE06 against r²SCAN+rVV10": {"on_each_member's_sign": {"agree": 3, "disagree": 0}, "on_each_pair's_order": {"agree": 3, "disagree": 0}, "mean_difference": 0.405, "mean_absolute_difference_as_percent_of_the_mean_size": 23.8, "mean_absolute_difference_in_changes_between_members_as_percent_of_their_mean_size": 14.5}}}]}